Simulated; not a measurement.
{"formula": "CrFeAl2", "space_group": "Fm-3m", "property": "orbital make-up of the electronic states", "method": {"name": "r²SCAN, with Löwdin's projections of the states", "program": "our DFT code", "known_error": "In our tests on 61 crystals, our DFT code and VASP agreed within 0.05 eV on a centre and 1 point on a share nine times in ten, but another choice of orbitals often changes a share by 10 to 60% of itself, and typically moves a centre by 0.1 eV, or by 0.3 for an early metal's d and 0.7 for a metal's p."}, "notes": ["Our DFT code projects the states on free atoms' orbitals, made orthogonal by Löwdin's method, and our own script averages over energy, so counts and shares are approximate.", "A shell's centre is the mean energy of the middle 80% of its filled states, over all its element's atoms, and its marks are the means around their 10% and 90% points. Its count includes its share of the bonds, so a formally empty shell has one too.", "Energies are from the Fermi level, and states are counted down to −12 eV, or −17 for Cr 3d and Al 3p. A shell may have gaps between its marks, so its centre is a mean and needn't be a level. Weight in a distant band can pull a mark far out, and the centre too.", "Densities of states are of both spins, and are converged to about 5%, except beside narrow peaks and in dips. Those at the Fermi level are averaged over about 0.1 eV, so beside a steep edge they take in its tail.", "The rest of the states lies in shells that aren't named, such as most elements' outer s, or in no orbital, as between the atoms. Most metals' empty p shells aren't projected on, so their neighbours' counts and shares take in part of that weight.", "The remaining notes are on the crystal's structure and ground state.", "r²SCAN puts the magnetic metals Cr, Fe and Co too low in energy beside many of their compounds, so one that has been made can seem unstable, most of all where that element is among its competing phases.", "r²SCAN can give a metal moments that are too large, or that the real one lacks, and can choose the wrong order."], "structure": {"cell": {"a": 5.903}, "sites": [["Cr", "4a", 0, 0, 0], ["Fe", "4b", 0.5, 0.5, 0.5], ["Al", "8c", 0.25, 0.25, 0.25]], "relaxed_in": "r²SCAN", "starting_structure": "a calculated one from the Alexandria database"}, "values": {"filled_shells": {"Cr 3d": {"electrons_per_atom": 5.2, "centre_eV": -2.21, "lower_mark_eV": -4.5, "upper_mark_eV": -0.9}, "Fe 3d": {"electrons_per_atom": 7.1, "centre_eV": -1.33, "lower_mark_eV": -3.2, "upper_mark_eV": -0.4}, "Al 3p": {"electrons_per_atom": 2.3, "centre_eV": -3.62, "lower_mark_eV": -7.4, "upper_mark_eV": -1.0}}, "states_at_the_fermi_level_per_eV_per_atom": 0.44, "mean_states_per_eV_per_atom_in_ranges_from_the_fermi_level": {"−1.5 to 0 eV": 1.16, "−0.3 to 0 eV": 0.67, "0 to 0.3 eV": 0.34, "0 to 1.5 eV": 0.27}, "shares_at_the_fermi_level_percent": {"Fe 3d": 61, "Al 3p": 17, "Cr 3d": 14, "the rest": 8}, "states_at_the_fermi_level_per_eV_per_atom_of_its_element": {"Cr 3d": 0.24, "Fe 3d": 1.07, "Al 3p": 0.15}}, "ground_state": {"method": "r²SCAN", "program": "our DFT code", "energy_above_hull_meV_per_atom": 52, "magnetic_order": "ferromagnetic"}, "notes_on_the_results": {"notes": ["Within 1.5 eV of the Fermi level the density of states, per eV and atom and averaged over about 0.1 eV, is highest (1.77) at −0.90 eV. It stays above half of that from −1.98 to −0.53 eV, which reaches beyond those 1.5 eV. Within 1.5 eV of the Fermi level it is lowest (0.083) at +1.10 eV."]}, "run_times": {"this_property": ["Our DFT code, r²SCAN single point with density of states, 2 runs (4 atoms, 19×19×19 k-mesh for the density of states, spin-polarised): 24 s (10×10×10 k-mesh) and 43 s (16×16×16 k-mesh) on 4 vCPUs (Intel Xeon)."]}}